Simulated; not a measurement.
{"material": "amorphous Sb₄₆As₂₁Se₃₃", "family": "infrared chalcogenide glasses", "design": {"base": "Sb", "second": "As", "second_percent": 21, "third": "Se", "third_percent": 33, "fourth": null, "fourth_percent": 0}, "nominal_atomic_percent": {"As": 21.0, "Sb": 46.0, "Se": 33.0}, "method": "One cell of this glass, which learned potentials quenched from the melt and DFT then relaxed. One cell's values scatter about the glass's. The melts were cooled under a load, which was chosen to bring six trial glasses near their measured densities. So fast a quench leaves more disorder than a real glass has, and the composition may really crystallise or unmix. VASP then calculated the cells in r²SCAN+rVV10 at one k-point, without spin. A cell counts as relaxed if no force is over 0.15 eV/Å. A learned potential proposes how the ions follow a strain or a field, and directions in which it slides are pinned. That can leave one cell's modulus a fifth too high. The moduli are Voigt's averages, an upper bound. Neighbours are counted within 0.4 Å of the sum of their covalent radii but not across four-membered rings, and their means are over the atoms. The mean bond length averages each kind of bond's median. The formation energy is from the elements' crystals and molecules, whose runs had their own cutoff and k-meshes, with no correction. The electrons' responses are plain r²SCAN's. The spectrum is of independent electrons on a finer mesh, with the empty bands raised by HSE06's shift. Tauc's line is fitted where α is 100,000 to 400,000 per cm. The index is at 1550 nm, from that spectrum alone. The index leaves out the defects' absorption, below the Tauc gap or under 0.25 eV in r²SCAN. A nearly gapless cell's index can be a fifth from the others'.", "check_against_measurements": {"summary": "Against measurements on chalcogenide films and glasses, this method's mean error, and its root-mean-square error in a change, were: density 3% low and 4% (32 cases, and 1 with no value); Young's modulus 14% low and 20% (32 cases); index 7% high and 11% (18 cases); dielectric constant κ 4% high and 24% (8 cases, and 2 with no value); Tauc gap 22% low and 29% (27 cases). Over amorphous materials of all sorts, they were 1% high and 2% for 50 bond lengths, and 1% high and 13% for 53 coordination numbers. Between like materials the Tauc gap did no better than predicting no change. There were too few cases to judge dielectric constant κ. No formation energy or thermal conductivity was compared.", "properties": {"density": {"bar": "met", "least_change_taken_as_resolved": "10%"}, "Young's modulus": {"bar": "missed, with an error in a change of 20%, against a bar of 13% and 44% for predicting no change", "least_change_taken_as_resolved": "22%"}, "refractive index": {"bar": "missed, with an error in a change of 11%, against a bar of 3.5% and 22% for predicting no change", "least_change_taken_as_resolved": "13%"}, "mean bond length": {"bar": "missed, with an error in a change of 2.7% among films, against a bar of 2% and 22% for predicting no change", "least_change_taken_as_resolved": "4%"}, "mean coordination number": {"bar": "missed, with an error in a change of 13% (15% among films), against a bar of 10% and 69% for predicting no change", "least_change_taken_as_resolved": "17%"}}, "failed": {"Tauc gap, between like materials": "an error in a change of 29%, against a bar of 9% and 24% for predicting no change"}}, "atoms_in_the_cell": {"As": 21, "Sb": 47, "Se": 34}, "density_g_per_cm3": 5.495, "youngs_modulus_gpa": 23.995, "mean_coordination": 2.745, "mean_bond_length_angstrom": 2.684, "formation_energy_ev_per_atom": -0.032, "refractive_index": 4.427, "tauc_gap_ev": 0.713, "bulk_modulus_gpa": 19.118, "shear_modulus_gpa": 9.294, "hse06_gap_between_levels_at_gamma_ev": 0.681, "failures": ["It gave no response to a field. The electrons didn't reach self-consistency."], "structure_from_the_learned_potential": {"cubic_cell_side_angstrom": 14.359, "positions_angstrom": {"As": [[13.279, 3.975, 2.399], [0.02, 2.613, 0.674], [9.199, 10.08, 1.639], [8.5, 13.429, 3.335], [1.013, 2.777, 5.216], [8.238, 1.468, 6.873], [8.497, 6.834, 3.405], [13.586, 4.249, 11.421], [2.684, 1.905, 3.569], [6.271, 9.615, 4.774], [0.092, 9.92, 0.063], [13.628, 0.176, 3.035], [6.198, 0.841, 5.73], [9.666, 6.72, 10.974], [6.457, 12.908, 6.696], [10.829, 8.299, 1.008], [10.312, 5.974, 1.984], [1.275, 0.885, 1.845], [13.151, 2.272, 4.228], [11.684, 0.592, 11.442], [5.865, 8.415, 6.867]], "Sb": [[6.683, 7.474, 1.56], [7.355, 7.018, 9.611], [9.594, 9.2, 4.129], [1.122, 7.917, 1.511], [0.786, 5.154, 3.931], [12.575, 8.512, 13.118], [1.542, 6.468, 12.323], [0.232, 12.306, 7.489], [12.15, 0.774, 0.862], [9.113, 11.431, 6.863], [13.777, 1.83, 10.267], [13.415, 13.604, 13.036], [4.811, 7.561, 3.732], [14.082, 9.071, 6.476], [4.447, 1.336, 12.022], [10.65, 12.384, 2.021], [8.766, 8.027, 13.154], [10.036, 0.564, 5.03], [4.143, 4.05, 10.919], [3.365, 9.106, 7.617], [6.423, 4.643, 0.998], [4.604, 10.316, 0.193], [2.703, 12.585, 10.687], [2.156, 12.342, 2.017], [2.35, 5.29, 7.542], [2.343, 3.839, 14.247], [3.26, 4.384, 2.551], [8.582, 4.166, 7.404], [1.849, 9.421, 12.4], [5.668, 13.607, 9.157], [4.522, 1.583, 7.75], [4.425, 10.182, 10.616], [9.398, 4.072, 11.602], [13.898, 10.605, 3.955], [6.442, 5.598, 5.345], [7.104, 9.838, 8.751], [10.991, 8.917, 9.22], [8.955, 10.623, 11.828], [9.518, 3.01, 3.499], [4.474, 11.55, 5.427], [12.207, 5.573, 9.544], [6.048, 7.568, 12.144], [12.026, 12.993, 9.663], [8.034, 0.809, 9.565], [12.631, 6.608, 5.816], [6.795, 13.716, 14.132], [4.694, 13.308, 3.117]], "Se": [[6.095, 11.252, 12.267], [10.414, 3.217, 9.271], [1.096, 12.521, 5.082], [13.65, 4.861, 7.528], [12.039, 8.331, 3.224], [10.349, 4.395, 5.518], [6.238, 11.53, 1.874], [3.02, 9.854, 2.497], [4.28, 4.196, 6.011], [6.099, 3.205, 9.194], [9.42, 12.835, 9.136], [3.447, 7.001, 9.237], [11.69, 4.091, 12.885], [9.109, 12.705, 13.481], [0.631, 11.022, 10.675], [2.092, 8.027, 5.631], [11.657, 11.882, 4.4], [2.482, 13.384, 8.208], [3.981, 1.834, 0.164], [7.027, 1.467, 12.46], [6.896, 3.526, 3.677], [3.19, 7.249, 14.301], [10.414, 7.177, 7.298], [2.12, 3.341, 9.294], [11.678, 10.598, 7.361], [8.005, 0.743, 1.681], [11.588, 10.84, 12.32], [12.896, 14.326, 7.575], [13.356, 8.051, 9.841], [14.173, 6.081, 14.264], [0.97, 0.922, 12.194], [6.297, 5.029, 12.609], [9.007, 4.735, 0.387], [3.211, 12.488, 14.008]]}}, "structure_relaxed_by_dft": {"cubic_cell_side_angstrom": 14.448, "positions_angstrom": {"As": [[13.104, 3.777, 2.626], [14.247, 2.761, 0.712], [9.44, 10.009, 1.992], [8.602, 13.445, 3.374], [0.966, 2.547, 5.265], [8.41, 1.34, 6.933], [8.589, 6.964, 3.517], [13.706, 4.203, 11.368], [2.582, 1.827, 3.496], [6.265, 9.823, 4.947], [14.427, 9.994, 14.358], [13.693, 0.002, 2.872], [6.281, 0.908, 5.826], [9.674, 6.848, 11.005], [6.467, 13.026, 6.76], [11.075, 8.393, 1.01], [10.435, 6.143, 2.059], [1.17, 0.948, 1.677], [13.193, 1.938, 4.311], [11.839, 0.615, 11.528], [5.788, 8.501, 6.956]], "Sb": [[6.804, 7.671, 1.628], [7.273, 7.123, 9.768], [10.13, 9.071, 4.379], [0.764, 7.896, 1.36], [0.576, 4.981, 4.121], [12.55, 8.658, 12.994], [1.539, 6.717, 12.145], [0.102, 12.534, 7.644], [12.247, 0.938, 0.772], [8.974, 10.869, 6.309], [13.956, 1.741, 10.288], [13.571, 13.781, 13.144], [4.928, 7.712, 3.837], [14.085, 9.26, 6.58], [4.483, 1.374, 12.168], [10.743, 12.346, 2.044], [8.863, 8.073, 13.293], [10.152, 0.535, 5.016], [4.264, 4.043, 10.944], [3.273, 9.14, 7.656], [6.554, 4.832, 1.005], [4.563, 10.382, 0.21], [2.882, 12.593, 10.695], [2.273, 12.418, 2.146], [2.373, 5.314, 7.536], [2.307, 4.09, 14.314], [3.013, 4.371, 2.686], [8.804, 4.006, 7.435], [1.99, 9.572, 12.608], [5.751, 13.722, 9.251], [4.638, 1.644, 7.855], [4.513, 10.141, 10.582], [9.479, 4.137, 11.553], [14.143, 10.785, 4.052], [6.525, 5.703, 5.454], [7.045, 9.917, 8.864], [10.958, 9.077, 9.308], [8.959, 10.706, 11.935], [9.533, 2.953, 3.5], [4.42, 11.732, 5.566], [12.315, 5.66, 9.569], [6.139, 7.63, 12.387], [11.971, 13.071, 9.759], [8.251, 0.628, 9.651], [12.445, 6.953, 5.84], [6.79, 13.764, 14.272], [4.83, 13.332, 3.183]], "Se": [[6.083, 11.278, 12.351], [10.641, 3.258, 9.279], [0.95, 12.834, 5.237], [13.693, 5.179, 7.436], [12.92, 8.149, 2.703], [10.473, 4.331, 5.486], [6.285, 11.539, 1.927], [2.894, 9.898, 2.434], [4.33, 4.264, 5.994], [6.156, 3.332, 9.222], [9.437, 12.774, 9.291], [3.454, 6.995, 9.241], [11.776, 4.159, 12.829], [9.107, 12.669, 13.724], [0.809, 10.966, 10.72], [1.996, 8.049, 5.695], [11.769, 11.792, 4.43], [2.244, 13.778, 8.457], [4.127, 2.204, 0.167], [7.079, 1.37, 12.512], [6.949, 3.607, 3.752], [3.368, 6.69, 14.04], [10.404, 7.181, 7.541], [2.202, 3.391, 9.365], [11.547, 10.694, 7.324], [8.071, 0.698, 1.713], [11.605, 11.054, 12.492], [12.743, 14.43, 7.603], [13.368, 8.27, 9.957], [14.166, 6.217, 14.005], [1.033, 0.972, 12.315], [6.529, 5.071, 12.691], [9.152, 4.817, 0.509], [3.228, 12.585, 14.183]]}}, "run_times": ["melt and quench on a learned NEP in LAMMPS, and an anneal on PET-MAD-S 1.6, 6 runs (98 to 102 atoms): 1,358 to 1,856 s each on 4 vCPUs (AMD EPYC).", "r²SCAN+rVV10 relaxation in VASP, 6 runs (98 to 102 atoms): 456 to 1,212 s each on 16 vCPUs (AMD EPYC).", "r²SCAN response to a field in VASP, 2 runs (98 to 102 atoms): 1,421 to 4,073 s each on 16 vCPUs (Intel Xeon).", "r²SCAN+rVV10 force constants in VASP (98 atoms): 621 s on 16 vCPUs (AMD EPYC).", "r²SCAN+rVV10 elastic constants in VASP, 6 runs (98 to 102 atoms): 713 to 1,112 s each on 16 vCPUs (AMD EPYC, Intel Xeon).", "HSE06 levels in VASP, 4 runs (98 to 102 atoms): 173 to 434 s each on 16 vCPUs (AMD EPYC, Intel Xeon).", "r²SCAN optical spectrum in VASP, 4 runs (98 to 102 atoms): 353 to 496 s each on 16 vCPUs (AMD EPYC, Intel Xeon).", "r²SCAN response to a field in VASP, with no result, 2 runs: 5,598 to 15,073 s each on 16 vCPUs (AMD EPYC)."]}